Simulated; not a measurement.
{"formula": "K2Yb2BiP", "space_group": "P4mm", "property": "band gap", "method": {"name": "HSE06, without phonons or spin–orbit coupling, but for the values that name the coupling", "program": "dft", "known_error": "In our tests on two compounds of divalent ytterbium, HSE06's gap without spin–orbit coupling was 0.3 and 0.85 eV narrower than the measured one."}, "notes": ["The change that spin–orbit coupling makes to the gap is from HSE06 made self-consistent with it.", "HSE06 puts ytterbium's filled 4f levels too high, so a gap that starts from them is too narrow, and far too narrow with the coupling.", "The remaining notes are on the crystal's structure and ground state.", "r²SCAN binds trivalent Yb too weakly, by about 0.6 eV for each Yb atom beyond its usual error, and divalent YbCl₂ by 0.4, in our tests against measurement.", "r²SCAN puts ytterbium's filled 4f states too high, so the real gap may be much wider than r²SCAN's."], "values": {"band_gap_eV": 1.36, "gap_type": "indirect", "valence_top_at": "R", "conduction_bottom_at": "Γ", "least_direct_gap_eV": 1.4, "least_direct_gap_at": "Γ", "band_gap_with_spin_orbit_eV": 0.91, "gap_type_with_spin_orbit": "indirect, but nearly direct", "least_direct_gap_with_spin_orbit_eV": 0.94}, "structure": {"cell": {"a": 5.062, "c": 8.076}, "sites": [["K", "1a", 0, 0, 0], ["K", "1b", 0.5, 0.5, 0.2552], ["Yb", "2c", 0.5, 0, 0.6554], ["Bi", "1a", 0, 0, 0.4217], ["P", "1b", 0.5, 0.5, 0.818]], "relaxed_in": "r²SCAN+rVV10", "starting_structure": "a calculated one from the Open Quantum Materials Database"}, "ground_state": {"method": "r²SCAN+rVV10", "program": "dft", "energy_above_hull_meV_per_atom": 132, "band_gap_eV": 0.1, "band_gap_with_spin_orbit_eV": 0.0, "magnetic_order": "none"}, "notes_on_the_results": {"notes": ["The remaining notes are on the crystal's structure and ground state.", "Spin–orbit coupling takes the ground state's density of states at the Fermi level from 0.00 to 9.39 per eV per atom."]}, "run_times": {"this_property": ["HSE06 single point with band energies (6 atoms, 72 k-points, bands at 3 k-points): 70 s on 16 vCPUs (Intel Xeon).", "HSE06+SOC single point with band energies, 2 runs (6 atoms, 72 k-points): 5.6 min (bands at 3 k-points) and 6.0 min (bands at 1 k-point) on 16 vCPUs (Intel Xeon).", "Together these used 3.4 vCPU-hours."]}}